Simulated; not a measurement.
{"formula": "Li10PbSi2O10", "space_group": "C2/m", "property": "lattice thermal conductivity", "of": {"temperature_K": 600}, "method": {"name": "the phonons' Boltzmann equation with three-phonon, four-phonon and isotope scattering, and wave-like tunnelling between branches, on forces from r²SCAN", "program": "The DFT code, phono3py 4.13 and FourPhonon 1.3, with our own scripts for the force constants", "known_error": "In our tests near 300 K, some in PBEsol, crystals that were too anharmonic for this method or had imaginary modes came out at 0.3 to 4 times the measured value."}, "notes": ["The crystal is taken as perfectly ordered, and any mixing of its elements on one kind of site, as in a solid solution, would usually lower the conductivity, and greatly if their masses differ widely.", "An element's sites are numbered in the order in which the structure lists them.", "Wavevectors q are in the reciprocal axes of the conventional cell.", "The vibrations are calculated without spin–orbit coupling, which can shift them with such heavy atoms.", "The remaining notes are on the crystal's structure and ground state.", "The gap in r²SCAN is typically 20 to 30% too narrow, by our tests.", "With spin–orbit coupling a gap in r²SCAN is usually too narrow, so it needn't be nearer the real one than the gap without."], "caution": "Some of these results are doubtful; see the notes after them.", "structure": {"cell": {"a": 29.727, "b": 6.039, "c": 5.116, "beta": 99.46}, "sites": [["Li", "4i", 0.0078, 0, 0.7602], ["Li", "4i", 0.1761, 0, 0.4298], ["Li", "4i", 0.2298, 0, 0.1358], ["Li", "4i", 0.368, 0, 0.5137], ["Li", "8j", 0.0641, 0.214, 0.2298], ["Li", "8j", 0.1318, 0.2801, 0.0376], ["Li", "8j", 0.1949, 0.2586, 0.793], ["Pb", "4i", 0.461, 0, 0.2118], ["Si", "4i", 0.1005, 0, 0.6956], ["Si", "4i", 0.2807, 0, 0.6882], ["O", "4g", 0, 0.2501, 0], ["O", "4i", 0.0506, 0, 0.5031], ["O", "4i", 0.0946, 0, 0.01], ["O", "4i", 0.2277, 0, 0.739], ["O", "4i", 0.2856, 0, 0.3762], ["O", "4i", 0.4082, 0, 0.8566], ["O", "8j", 0.1298, 0.2186, 0.6437], ["O", "8j", 0.1937, 0.2741, 0.1756]], "relaxed_in": "r²SCAN", "starting_structure": "a calculated one from the Materials Project"}, "values": {"conductivity_W_per_m_K": null}, "ground_state": {"method": "r²SCAN", "program": "dft", "energy_above_hull_meV_per_atom": 2, "magnetic_order": "none"}, "notes_on_the_results": {"notes": ["The conductivity isn't settled, since at 600 K the calculated widths of its phonons are on average 35.1% of their frequencies, counting none as over 100%, and we trust this perturbation theory only up to 8%. Without four-phonon scattering, whose calculated rates are unsure once they are so high, the mean width would be 21.5%. The fitted force constants give no imaginary phonon.", "The solution itself came to 1.24 W/(m K), as a mean over directions. That and the figures below may be far off, and count as no values. In our tests, crystals that were too anharmonic mostly came out at 0.4 to 0.9 times their measured conductivities, but CuI at 4 times. The force constants were fitted to the forces in 70 randomly displaced supercells, with Born charges found by perturbation theory with r²SCAN.", "By direction, the solution came to 1.17 W/(m K) along a, 1.33 along b and 1.22 along c. These values by direction aren't settled, since the mesh of phonons is too coarse for them.", "The heat capacity is 3.78 MJ/(m³ K). In displacements as large as classical thermal motion's, the cubic forces are 25% of the harmonic ones. The strongest bonds set that figure, which says little of a loosely held atom. Over all the modes, most of which carry little heat, the phonons' widths are on average 35.1% of their frequencies, and would be 21.5% without four-phonon scattering. Four-phonon collisions make 31% of the scattering of those that carry the heat.", "Half of the heat is carried by phonons below 270 cm⁻¹, and nine tenths below 893, in a spectrum that reaches 1011 and whose widest gap runs from 684 to 823. Half is carried by free paths of over 0.13 nm, in modes that hold 5.4% of the heat capacity. Half is carried by phonons that are faster than 1.3 km/s, and half by those that live longer than 0.10 ps. These medians follow whichever modes still carry the heat, so more scattering can raise them.", "By frequency, in steps of 100 cm⁻¹ from zero, the shares of the heat are 34, 10, 9, 11, 9, 9, 6, 0, 4 and 8%, with 1% above 1000. By branch, counted from the lowest at each wavevector, the first 6 carry 1, 22, 1, 3, 2 and 0%, and the other 132 together 70%.", "These are the 8 modes with the largest shares of the heat on this mesh of 90 wavevectors, each with its number of equivalent wavevectors, its frequency, speed and lifetime, and their joint share: branch 2 at q = (1/3, 0, −1/5), ×2, 44 cm⁻¹, 2.3 km/s, 3.1 ps, 7.9%; branch 2 at q = (1/3, 0, 0), ×2, 14 cm⁻¹, 3.6 km/s, 5.1 ps, 5.0%; branch 2 at q = (0, 0, 1/5), ×2, 40 cm⁻¹, 2.2 km/s, 1.7 ps, 4.0%; branch 2 at q = (2/3, 0, 0), ×2, 27 cm⁻¹, 3.2 km/s, 2.4 ps, 2.8%; branch 2 at q = (1/3, 0, 1/5), ×2, 41 cm⁻¹, 1.8 km/s, 0.88 ps, 1.1%; branch 138 at q = (1/3, 0, 0), ×2, 1011 cm⁻¹, 4.7 km/s, 0.29 ps, 1.1%; branch 7 at q = (2/3, 0, 1/5), ×2, 86 cm⁻¹, 2.6 km/s, 0.38 ps, 0.9%; branch 4 at q = (0, 0, 1/5), ×2, 58 cm⁻¹, 2.4 km/s, 0.25 ps, 0.7%. The modes nearest Γ also stand for the longer waves that the mesh misses, so their shares, and those of the lowest frequencies, depend on the mesh. The four-phonon rates are sampled at random, so the lifetime and share of a mode that is scattered mostly that way can be far off.", "It would be 9% higher without four-phonon scattering, the same with one isotope of each element, and the same by relaxation times, which treat every collision as resisting the flow. Tunnelling between modes gives 93% of it, or 1.2 W/(m K), which is left out of the shares of the heat above. In grains of 100 nm, whose walls scatter every phonon, it is 1.24 W/(m K), or 100% as much. That includes 1.2 W/(m K) of tunnelling, which was calculated again with the walls' scattering added to the modes' widths. Of the heat in those grains, tunnelling aside, half is carried below 270 cm⁻¹ and nine tenths below 893, and the lowest three branches carry 24%. Tunnelling isn't calculated again for the mean values without four-phonon scattering and with one isotope of each element, but is held at 1.2 W/(m K).", "By the fitted force constants, the lowest optical mode at Γ is 31 cm⁻¹, with 68% of its kinetic energy on Li (54% on Li2) and 29% on O (15% on O7); and the lowest mode of the waves that double the cell, at the zone-boundary point q = (1, 0, 0), is 20 cm⁻¹, moving the atoms mostly along b, with 41% of its kinetic energy on Li (29% on Li2), 37% on Pb and 21% on O. Under 40 cm⁻¹ the fit can be off by tens of cm⁻¹, and can hide a weak instability. A mode can be low because its atoms are heavy, so these shares needn't show which atom is held most loosely.", "At 600 K its phonons are strongly damped. Heat then also shifts their frequencies, which is left out, and can change the value by a third or more.", "In its harmonic spectrum, by frozen waves, a mode at Γ or on the zone's boundary is too soft, beside the calculation's noise, to be sure of its frequency or that it's real."]}, "run_times": {"this_property": ["Drawing of randomly displaced supercells: 7 s on 4 vCPUs (AMD EPYC).", "r²SCAN single point, 74 runs: from 5 s (138 atoms, 2 k-points) to 50 s (184 atoms, 2 k-points) on 16 vCPUs, summing to 22 min.", "r²SCAN DFPT permittivity and Born charges with their ground state (46 atoms, 25 k-points, further k-points of its own for the field's response): 26 s on 16 vCPUs (AMD EPYC).", "phono3py and FourPhonon, phonon Boltzmann transport with three-phonon scattering and randomly sampled four-phonon processes, after a fit of force constants to given forces (46 atoms, 90 three-phonon q-points): 48 min on 16 vCPUs (AMD EPYC).", "Together these used 19 vCPU-hours."]}}